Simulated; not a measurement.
{"formula": "FeInO", "space_group": "P4/mmm", "property": "altermagnetism and spin splitting", "method": {"name": "r²SCAN+rVV10", "program": "dft", "known_error": "Its classing of a given order agreed with a second analysis for all 137 antiferromagnets in our tests, so it is as sure as the calculated order and structure."}, "notes": ["These values belong to the calculated collinear order, which may well not be the real one, and another order would have others.", "The remaining notes are on the crystal's structure and ground state.", "Without a U, r²SCAN+rVV10 can turn an insulating oxide or halide with moments into a metal.", "r²SCAN+rVV10 can give a metal moments that are too large, or that the real one lacks, and can choose the wrong order."], "caution": "The crystal's structure or ground state is in some doubt; see the notes after the results.", "structure": {"cell": {"a": 2.86, "c": 6.112}, "sites": [["Fe", "1a", 0, 0, 0], ["In", "1b", 0, 0, 0.5], ["O", "1c", 0.5, 0.5, 0]], "relaxed_in": "r²SCAN+rVV10", "starting_structure": "a calculated one from the Alexandria database"}, "values": {"is_altermagnet": false, "largest_spin_moment_within_a_sphere_μB": 3.34}, "ground_state": {"method": "r²SCAN+rVV10", "program": "dft", "energy_above_hull_meV_per_atom": 396, "magnetic_order": "antiferromagnetic"}, "notes_on_the_results": {"notes": ["In the calculated order, spins are opposed in 1/4 of the Fe–Fe pairs at 2.86 Å and in half at 4.05 Å. The real crystal's pattern can be another.", "It isn't an altermagnet, since a translation takes one spin's atoms to the other's, which makes the two spins' bands the same at every k-point. None of the orders that were searched is one.", "The remaining notes are on the crystal's structure and ground state.", "The crystal's strongest bonds, judged by their lengths, formed layers before its relaxation, and now form a three-dimensional network.", "In its magnetic order, a distortion shifts atoms by up to 0.02 Å, which is averaged out in the structure that is given."]}}